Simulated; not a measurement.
{"formula": "ThTe2Cl2", "space_group": "C2/m", "property": "orbital make-up of the electronic states", "method": {"name": "r²SCAN+rVV10, with Löwdin's projections of the states", "program": "our DFT code", "known_error": "In our tests on 61 crystals, our DFT code and VASP agreed within 0.05 eV on a centre and 1 point on a share nine times in ten, but another choice of orbitals often changes a share by 10 to 60% of itself, and typically moves a centre by 0.1 eV, or by 0.3 for an early metal's d and 0.7 for a metal's p."}, "notes": ["Our DFT code projects the states on free atoms' orbitals, made orthogonal by Löwdin's method, and our own script averages over energy, so counts and shares are approximate.", "A shell's centre is the mean energy of the middle 80% of its filled states, over all its element's atoms, and its marks are the means around their 10% and 90% points. Its count includes its share of the bonds, so a formally empty shell has one too.", "Energies are from the Fermi level, and states are counted down to −12 eV, or −17 for Th 6d, Te 5s, Te 5p and Cl 3p. A shell may have gaps between its marks, so its centre is a mean and needn't be a level. Weight in a distant band can pull a mark far out, and the centre too.", "Densities of states are of both spins, and are converged to about 5%, except beside narrow peaks and in dips. Those at the Fermi level are averaged over about 0.1 eV, so beside a steep edge they take in its tail.", "The rest of the states lies in shells that aren't named, such as most elements' outer s, or in no orbital, as between the atoms. Most metals' empty p shells aren't projected on, so their neighbours' counts and shares take in part of that weight.", "The d shell of Th is wide enough to take in part of the neighbours' states, so its weight in the filled states and at the Fermi level can be too high.", "The f shell of Th is empty in the free atom, so its count is mixed in from other states, and its weight in the filled states and at the Fermi level depends much on the projection.", "These states are calculated without spin–orbit coupling, which would split Te 5p, Th 5f and Th 6d."], "caution": "The crystal's structure or ground state is in some doubt; see the notes after the results.", "structure": {"cell": {"a": 7.052, "b": 13.891, "c": 7.117, "beta": 114.04}, "sites": [["Th", "4g", 0, 0.1512, 0], ["Te", "4i", 0.1374, 0, 0.3767], ["Te", "4i", 0.379, 0, 0.1357], ["Cl", "8j", 0.2061, 0.2188, 0.7546]], "relaxed_in": "r²SCAN+rVV10", "starting_structure": "a calculated one, made by putting other elements into a structure from the Materials Project or the Crystallography Open Database and relaxing it with the learned potential PET-OMat"}, "values": {"filled_shells": {"Th 6d": {"electrons_per_atom": 2.3, "centre_eV": null, "lower_mark_eV": null, "upper_mark_eV": -1.2}, "Th 5f": {"electrons_per_atom": 0.6, "centre_eV": -2.74, "lower_mark_eV": -5.0, "upper_mark_eV": -0.7}, "Te 5s": {"electrons_per_atom": 1.8, "centre_eV": -10.88, "lower_mark_eV": -12.2, "upper_mark_eV": -7.2}, "Te 5p": {"electrons_per_atom": 4.2, "centre_eV": -2.39, "lower_mark_eV": -5.2, "upper_mark_eV": -0.9}, "Cl 3p": {"electrons_per_atom": 5.3, "centre_eV": -4.49, "lower_mark_eV": -5.4, "upper_mark_eV": -3.3}}, "states_at_the_fermi_level_per_eV_per_atom": 0.19, "mean_states_per_eV_per_atom_in_ranges_from_the_fermi_level": {"−1.5 to 0 eV": 0.39, "−0.3 to 0 eV": 0.21, "0 to 0.3 eV": 0.16, "0 to 1.5 eV": 0.16}, "shares_at_the_fermi_level_percent": {"Te 5p": 74, "Th 6d": 9, "Th 5f": 9, "Te 5s": 4, "Cl 3p": 1, "the rest": 2}, "states_at_the_fermi_level_per_eV_per_atom_of_its_element": {"Th 6d": 0.092, "Th 5f": 0.091, "Te 5s": 0.022, "Te 5p": 0.36, "Cl 3p": 0.005}}, "ground_state": {"method": "r²SCAN+rVV10", "program": "our DFT code", "energy_above_hull_meV_per_atom": 44, "magnetic_order": "none"}, "notes_on_the_results": {"notes": ["Part of Th 6d lies far down, among the s bands, which pull its lower mark down to −13.1 eV, and can pull its centre too, which comes out at −4.55 eV, so neither is given as a value.", "Within 1.5 eV of the Fermi level the density of states, per eV and atom and averaged over about 0.1 eV, is highest (1.01) at −1.10 eV. It stays above half of that from −1.78 to −0.98 eV, which reaches beyond those 1.5 eV. Within 1.5 eV of the Fermi level it is lowest (0.075) at +0.40 eV.", "The remaining notes are on the crystal's structure and ground state.", "The crystal's strongest bonds, judged by their lengths, formed layers before its relaxation, and now form a three-dimensional network."]}, "run_times": {"this_property": ["Our DFT code, r²SCAN+rVV10 single point with density of states (10 atoms, 6×6×6 k-mesh, 1,210-point k-mesh for the density of states): 52 s on 16 vCPUs (AMD EPYC)."]}}